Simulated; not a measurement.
{"formula": "Ce3PrNd2N6", "space_group": "C2/m", "property": "orbital make-up of the electronic states", "method": {"name": "r²SCAN, with Löwdin's projections of the states", "program": "our DFT code", "known_error": "In our tests on 61 crystals, our DFT code and VASP agreed within 0.05 eV on a centre and 1 point on a share nine times in ten, but another choice of orbitals often changes a share by 10 to 60% of itself, and typically moves a centre by 0.1 eV, or by 0.3 for an early metal's d and 0.7 for a metal's p."}, "notes": ["Our DFT code projects the states on free atoms' orbitals, made orthogonal by Löwdin's method, and our own script averages over energy, so counts and shares are approximate.", "A shell's centre is the mean energy of the middle 80% of its filled states, over all its element's atoms, and its marks are the means around their 10% and 90% points. Its count includes its share of the bonds, so a formally empty shell has one too.", "What a shell has below the lowest energy that is counted, as in the 2s bands of N, O and F, is left out, so its count can be short.", "Energies are from the Fermi level, and states are counted down to −12 eV. A shell may have gaps between its marks, so its centre is a mean and needn't be a level. Weight in a distant band can pull a mark far out, and the centre too.", "Densities of states are of both spins, and are converged to about 5%, except beside narrow peaks and in dips. Those at the Fermi level are averaged over about 0.1 eV, so beside a steep edge they take in its tail.", "The rest of the states lies in shells that aren't named, such as most elements' outer s, or in no orbital, as between the atoms. Most metals' empty p shells aren't projected on, so their neighbours' counts and shares take in part of that weight.", "The d shells of Ce, Pr and Nd are wide enough to take in part of the neighbours' states, so their weight in the filled states and at the Fermi level can be too high.", "These states are calculated without spin–orbit coupling, which would split Ce 4f.", "The remaining notes are on the crystal's structure and ground state.", "Pr and Nd are calculated as trivalent, with their 4f electrons held in the core, so those moments and levels are left out. Their PAW files are pslibrary's, regenerated with an added f projector that was set by agreement with VASP.", "r²SCAN leaves the 4f electron of trivalent Ce at the Fermi level, which can make an insulator a metal. A partly filled 4f shell has several states in r²SCAN, and a calculation can end in one that is up to 0.1 eV per atom above the lowest.", "r²SCAN can give a metal moments that are too large, or that the real one lacks, and can choose the wrong order."], "structure": {"cell": {"a": 6.259, "b": 10.84, "c": 6.266, "beta": 109.43}, "sites": [["Ce", "2a", 0, 0, 0], ["Ce", "4g", 0, 0.3331, 0], ["Pr", "2d", 0, 0.5, 0.5], ["Nd", "4h", 0, 0.1666, 0.5], ["N", "4i", 0.2518, 0, 0.7631], ["N", "8j", 0.2443, 0.1679, 0.2366]], "relaxed_in": "r²SCAN", "starting_structure": "a calculated one from the Alexandria database"}, "values": {"filled_shells": {"Ce 5d": {"electrons_per_atom": 1.6, "centre_eV": -2.88, "lower_mark_eV": -3.9, "upper_mark_eV": -1.2}, "Ce 4f": {"electrons_per_atom": 1.0, "centre_eV": -1.13, "lower_mark_eV": -3.0, "upper_mark_eV": -0.1}, "Pr 5d": {"electrons_per_atom": 1.6, "centre_eV": -2.59, "lower_mark_eV": -3.8, "upper_mark_eV": -0.5}, "Nd 5d": {"electrons_per_atom": 1.6, "centre_eV": -2.61, "lower_mark_eV": -3.8, "upper_mark_eV": -0.6}, "N 2p": {"electrons_per_atom": 4.0, "centre_eV": -2.74, "lower_mark_eV": -3.8, "upper_mark_eV": -1.9}}, "states_at_the_fermi_level_per_eV_per_atom": 0.52, "mean_states_per_eV_per_atom_in_ranges_from_the_fermi_level": {"−1.5 to 0 eV": 0.17, "−0.3 to 0 eV": 0.55, "0 to 0.3 eV": 0.59, "0 to 1.5 eV": 2.02}, "shares_at_the_fermi_level_percent": {"Ce 4f": 71, "Nd 5d": 11, "Ce 5d": 8, "Pr 5d": 6, "N 2p": 3, "the rest": 1}, "states_at_the_fermi_level_per_eV_per_atom_of_its_element": {"Ce 5d": 0.16, "Ce 4f": 1.48, "Pr 5d": 0.37, "Nd 5d": 0.34, "N 2p": 0.036}}, "ground_state": {"method": "r²SCAN", "program": "our DFT code", "energy_above_hull_meV_per_atom": 0, "magnetic_order_without_the_4f_moments_of_Pr_and_Nd": "antiferromagnetic"}, "notes_on_the_results": {"notes": ["Within 1.5 eV of the Fermi level the density of states, per eV and atom and averaged over about 0.1 eV, is highest (4.24) at +1.10 eV. It stays above half of that from +0.73 to +1.33 eV. Unaveraged, it is under 0.002, as in a gap or a very light band, from about −1.37 to −1.07 eV."]}, "run_times": {"this_property": ["Our DFT code, r²SCAN single point with density of states (24 atoms, 147 k-points, 864-point k-mesh for the density of states, spin-polarised): 4.6 min on 16 vCPUs (Intel Xeon)."]}}